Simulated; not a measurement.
{"material": "amorphous SiO₂/largely crystalline HfO₂ with an oxide layer of 75% Y and 25% Rb", "family": "dipole layers between amorphous silica and largely crystalline hafnia", "design": {"dopant": "Y", "codopant": "Rb", "share": 25}, "added_cations_1e14_per_cm2": {"Rb": 1.81, "Y": 5.44}, "method": "Learned potentials made this structure. NEP89 quenched the two films, and PET-MAD relaxed them, and then, with every mass set to 25 u, melted the middle of the stack at 5000 K, held it at 3200 K for 4.5 ps, cooled it to 1400 K in 9 ps and then to 100 K, and relaxed it. r²SCAN at 500 eV (PAW, Γ point, dipole correction) then relaxed it for up to 12 steps, towards 0.12 eV/Å. Atoms tagged 0 stayed where the potentials put them, and those tagged 2 moved as one body. The undoped stacks' and crystalline oxides' values were calculated beforehand in the DFT code, with the same PAW files. A threshold shift is the vacuum step of a blank, which is the same stack with a layer of HfO₂, less this stack's.", "check_against_measurements": "This method missed its check: for six elements, differences between mean shifts were 0.32 V off, where 0.25 was allowed and predicting no change gives 0.44. That supports a large change's direction, and not its size. The other quantities are unchecked. No measured shift was compared for Rb. Measured with Y alone, in other stacks: −0.14 V for 0.1 nm of its oxide, and −0.22 V for 0.7 nm (Zheng et al., IEEE Transactions on Electron Devices, 2022).", "limits": "There is no silicon channel, gate metal or fixed charge, and the layer was put at the interface by hand. The potentials have no explicit long-range electrostatics. PET-MAD's energies favour large dipoles more than r²SCAN's do, so it probably exaggerates differences between layers. The slab's free faces can set its gap. The melt's height is fixed by an assumed volume for each oxide, which the added thickness mostly repeats.", "note": "This is one small glass. Its step scatters from glass to glass by 0.6 to 1.2 V, depending on the layer, so only the mean of many is a prediction. A state's shares are as the DFT code divides it among the atoms, and another division would give other shares.", "zero_of_the_shifts": "The blank only adds HfO₂ to HfO₂, which should shift nothing, yet its vacuum step lies 0.26 ± 0.05 V from that of the stack with no layer, for an unknown cause. So the zero of these shifts is unsure by about that much, and those from the blank were mostly more negative than the measured ones.", "threshold_shift_of_all_cells_V": {"mean": -1.014, "standard_error": 0.09, "cells": 125, "mean_from_the_stack_with_no_layer": -0.749}, "r2SCAN": {"vacuum_step_hafnia_less_silica_eV": 2.249, "slab_gap_eV": 1.975, "highest_filled_state_shares": {"Si": 0.0, "O": 0.96, "Hf": 0.04, "Y": 0.0, "Rb": 0.0}, "lowest_empty_state_shares": {"Si": 0.31, "O": 0.67, "Hf": 0.0, "Y": 0.0, "Rb": 0.02}, "threshold_shift_V": -3.515, "largest_force_left_eV_per_angstrom": 0.112, "dopants": {"Rb": {"effective_coordination_number": 6.43, "oxygen_bond_angstrom": 2.934, "share_of_its_oxygens_on_Si": 0.67, "share_of_its_oxygens_on_Hf": 0.33}, "Y": {"effective_coordination_number": 4.98, "oxygen_bond_angstrom": 2.212, "share_of_its_oxygens_on_Si": 0.29, "share_of_its_oxygens_on_Hf": 0.79}}, "Si_O_Si_bridges": 45, "oxygens_on_one_Si": 6, "O_O_bonds": 0}, "structure_from_the_learned_potentials": {"cell_angstrom": [10.5, 10.5, 29.0], "elements": "Si O Si O O O O O O Si O O Si O O O Si O O O Si O O O Si O O O O O Si O Si Si Si Si Si Si O O O O O Si Si O O O Si O O Si O Si Si O O Si O Si O O O O Si O O O O O Si O O O O Hf O O O O Hf O O Hf O Hf Hf O O O O O Hf O Hf O Hf O Hf Hf Hf O Hf O Hf O Hf O Hf O O Hf O O Hf O Hf O O O O O O Hf Hf Hf Hf O O O O Hf O O O O O O O O O Hf O O O Y O Y Y O O Rb Y Y O O O O Rb O Y O", "tags": "110101100111101110000000111110101111000111001001001010011001101110010001122221121222121211112112111212122211222112112211121112211222222211112212111111111111111111", "positions_angstrom": [[8.481, 2.263, 11.68], [9.004, 1.104, 12.636], [9.562, 9.841, 6.435], [1.039, 6.919, 10.869], [8.583, 8.67, 5.827], [9.809, 3.225, 11.51], [1.306, 1.482, 11.97], [3.155, 3.699, 7.99], [9.185, 4.072, 5.73], [3.107, 4.607, 12.808], [2.698, 10.434, 10.422], [0.515, 9.437, 11.711], [7.65, 8.099, 9.703], [2.905, 9.26, 7.723], [3.359, 7.997, 10.128], [5.922, 3.354, 10.061], [2.599, 9.222, 9.326], [1.441, 1.63, 7.426], [7.373, 2.01, 5.91], [2.531, 6.176, 7.44], [7.741, 3.559, 6.361], [5.068, 5.57, 7.72], [2.299, 7.861, 5.5], [6.284, 1.317, 8.181], [1.836, 10.451, 11.866], [1.211, 2.968, 9.715], [9.246, 8.223, 10.014], [4.326, 3.608, 12.243], [8.011, 9.264, 12.802], [8.574, 0.166, 7.452], [6.523, 9.229, 12.114], [7.752, 3.458, 8.017], [2.685, 6.666, 10.782], [6.954, 2.493, 9.118], [5.848, 3.704, 11.684], [8.616, 10.46, 13.714], [7.122, 0.737, 6.925], [2.515, 6.272, 5.822], [0.587, 4.054, 7.446], [2.577, 9.956, 13.188], [7.624, 0.456, 14.871], [3.218, 5.467, 9.825], [2.121, 0.061, 5.522], [1.067, 1.28, 5.857], [7.132, 6.504, 12.16], [4.037, 5.784, 5.346], [10.129, 0.573, 5.522], [1.034, 8.879, 9.259], [3.575, 5.255, 8.274], [0.416, 9.106, 6.947], [6.231, 5.181, 12.161], [7.108, 8.424, 6.526], [7.091, 2.836, 12.327], [5.492, 5.781, 6.16], [1.964, 9.177, 6.397], [6.796, 9.249, 10.478], [5.448, 10.149, 12.787], [1.657, 3.068, 8.162], [7.347, 8.009, 8.086], [0.924, 2.901, 11.326], [7.359, 6.704, 10.509], [6.373, 9.893, 6.367], [3.233, 6.211, 12.244], [1.751, 4.074, 12.048], [0.255, 8.361, 10.54], [0.985, 2.749, 5.148], [1.237, 5.369, 5.274], [8.071, 1.886, 10.137], [6.233, 7.219, 5.894], [6.572, 4.59, 5.833], [0.334, 4.105, 5.845], [8.377, 6.499, 13.14], [9.215, 4.186, 18.138], [2.359, 8.215, 22.032], [0.596, 3.282, 23.847], [4.108, 7.102, 22.318], [5.853, 5.695, 21.833], [0.631, 1.544, 20.214], [4.08, 1.566, 20.185], [7.612, 0.475, 23.784], [5.839, 0.154, 19.709], [4.104, 3.286, 23.845], [0.602, 0.473, 23.79], [4.101, 1.851, 22.32], [9.381, 9.603, 17.634], [0.608, 7.099, 22.325], [9.331, 5.532, 19.691], [7.6, 3.285, 23.843], [7.514, 6.912, 20.074], [7.698, 7.683, 16.195], [0.61, 9.555, 19.687], [9.309, 1.569, 18.366], [9.35, 4.434, 23.42], [7.555, 4.428, 20.03], [5.78, 5.622, 19.692], [2.346, 0.438, 21.835], [9.378, 0.16, 19.753], [2.209, 9.547, 17.606], [7.587, 2.971, 18.592], [2.35, 4.434, 23.42], [2.366, 0.206, 19.689], [5.852, 2.966, 22.025], [0.653, 8.074, 18.231], [4.1, 5.726, 23.786], [0.598, 1.848, 22.318], [4.114, 8.534, 23.847], [7.529, 8.088, 18.184], [0.712, 6.975, 20.076], [5.853, 4.436, 23.414], [7.607, 8.534, 23.845], [5.858, 8.218, 22.023], [4.17, 8.492, 17.506], [5.862, 4.157, 18.113], [9.351, 5.694, 21.839], [2.429, 5.616, 19.708], [9.358, 7.05, 18.316], [9.361, 9.687, 23.416], [9.361, 8.216, 22.031], [2.477, 4.326, 17.832], [2.428, 1.619, 18.25], [7.629, 9.572, 19.72], [0.612, 8.531, 23.852], [4.102, 6.797, 20.284], [4.132, 2.927, 18.424], [9.209, 0.792, 16.44], [7.603, 1.85, 22.314], [5.86, 9.684, 23.415], [4.138, 2.218, 16.371], [4.096, 9.567, 19.438], [5.855, 0.442, 21.833], [7.599, 5.727, 23.792], [7.608, 7.102, 22.319], [4.104, 0.475, 23.788], [2.349, 2.962, 22.035], [9.356, 0.441, 21.828], [2.344, 5.69, 21.837], [2.97, 4.707, 14.368], [5.818, 1.629, 18.358], [4.056, 4.329, 19.898], [6.026, 9.61, 17.698], [0.602, 5.723, 23.797], [2.359, 9.684, 23.42], [7.594, 1.604, 20.209], [9.35, 2.969, 22.026], [3.93, 7.326, 15.763], [2.443, 0.824, 16.189], [9.817, 9.884, 14.642], [9.308, 7.675, 14.955], [5.883, 0.918, 16.24], [6.026, 7.694, 12.546], [0.658, 4.503, 19.897], [9.579, 5.236, 9.465], [2.356, 5.85, 16.177], [0.586, 2.96, 18.411], [0.422, 1.708, 16.207], [7.704, 2.192, 16.617], [5.688, 7.068, 18.149], [0.59, 7.164, 16.147], [6.222, 5.246, 15.612], [2.509, 7.032, 18.136], [4.17, 8.733, 13.985], [4.21, 9.917, 15.788]]}, "structure_after_r2SCAN": {"cell_angstrom": [10.5, 10.5, 29.0], "elements": "Si O Si O O O O O O Si O O Si O O O Si O O O Si O O O Si O O O O O Si O Si Si Si Si Si Si O O O O O Si Si O O O Si O O Si O Si Si O O Si O Si O O O O Si O O O O O Si O O O O Hf O O O O Hf O O Hf O Hf Hf O O O O O Hf O Hf O Hf O Hf Hf Hf O Hf O Hf O Hf O Hf O O Hf O O Hf O Hf O O O O O O Hf Hf Hf Hf O O O O Hf O O O O O O O O O Hf O O O Y O Y Y O O Rb Y Y O O O O Rb O Y O", "tags": "110101100111101110000000111110101111000111001001001010011001101110010001122221121222121211112112111212122211222112112211121112211222222211112212111111111111111111", "positions_angstrom": [[8.486, 2.243, 11.615], [9.038, 1.001, 12.407], [9.562, 9.841, 6.435], [1.048, 6.9, 10.928], [8.583, 8.67, 5.827], [9.796, 3.236, 11.496], [1.293, 1.498, 11.912], [3.155, 3.699, 7.99], [9.185, 4.072, 5.73], [3.13, 4.549, 12.737], [2.604, 10.451, 10.305], [0.456, 9.475, 11.568], [7.646, 8.048, 9.678], [2.905, 9.26, 7.723], [3.36, 8.0, 10.159], [5.898, 3.33, 9.998], [2.574, 9.174, 9.315], [1.441, 1.63, 7.426], [7.373, 2.01, 5.91], [2.531, 6.176, 7.44], [7.741, 3.559, 6.361], [5.068, 5.57, 7.72], [2.299, 7.861, 5.5], [6.284, 1.317, 8.181], [1.78, 10.462, 11.772], [1.185, 2.978, 9.692], [9.247, 8.12, 9.964], [4.294, 3.525, 12.123], [8.067, 9.148, 12.592], [8.574, 0.166, 7.452], [6.542, 9.184, 12.01], [7.752, 3.458, 8.017], [2.69, 6.655, 10.803], [6.954, 2.491, 9.101], [5.824, 3.646, 11.625], [8.688, 10.347, 13.491], [7.122, 0.737, 6.925], [2.515, 6.272, 5.822], [0.587, 4.054, 7.446], [2.551, 9.936, 13.039], [7.67, 0.38, 14.587], [3.204, 5.48, 9.805], [2.121, 0.061, 5.522], [1.067, 1.28, 5.857], [7.101, 6.436, 12.042], [4.037, 5.784, 5.346], [10.129, 0.573, 5.522], [1.05, 8.699, 9.198], [3.575, 5.255, 8.274], [0.416, 9.106, 6.947], [6.166, 5.137, 12.058], [7.108, 8.424, 6.526], [7.087, 2.799, 12.243], [5.492, 5.781, 6.16], [1.964, 9.177, 6.397], [6.779, 9.215, 10.371], [5.496, 10.15, 12.639], [1.657, 3.068, 8.162], [7.347, 8.009, 8.086], [0.903, 2.918, 11.309], [7.304, 6.632, 10.388], [6.373, 9.893, 6.367], [3.278, 6.166, 12.22], [1.739, 4.099, 11.983], [0.242, 8.299, 10.508], [0.985, 2.749, 5.148], [1.237, 5.369, 5.274], [8.106, 1.9, 10.058], [6.233, 7.219, 5.894], [6.572, 4.59, 5.833], [0.334, 4.105, 5.845], [8.399, 6.374, 12.925], [9.197, 4.273, 17.716], [2.351, 8.296, 21.63], [0.588, 3.363, 23.445], [4.1, 7.183, 21.917], [5.846, 5.776, 21.431], [0.623, 1.62, 19.798], [4.074, 1.637, 19.774], [7.604, 0.556, 23.382], [5.859, 0.237, 19.338], [4.096, 3.367, 23.444], [0.595, 0.554, 23.388], [4.094, 1.932, 21.919], [9.396, 9.668, 17.282], [0.6, 7.18, 21.924], [9.319, 5.597, 19.293], [7.592, 3.366, 23.441], [7.508, 6.972, 19.664], [7.636, 7.734, 15.835], [0.596, 9.624, 19.351], [9.298, 1.653, 17.975], [9.343, 4.516, 23.018], [7.556, 4.483, 19.635], [5.764, 5.67, 19.318], [2.339, 0.519, 21.434], [9.376, 0.241, 19.382], [2.182, 9.606, 17.272], [7.577, 3.047, 18.194], [2.342, 4.515, 23.019], [2.337, 0.286, 19.319], [5.844, 3.047, 21.624], [0.645, 8.151, 17.908], [4.093, 5.807, 23.385], [0.59, 1.929, 21.916], [4.107, 8.615, 23.445], [7.515, 8.151, 17.852], [0.691, 7.038, 19.684], [5.845, 4.517, 23.013], [7.6, 8.616, 23.443], [5.851, 8.299, 21.622], [4.169, 8.546, 17.259], [5.841, 4.217, 17.735], [9.343, 5.776, 21.438], [2.424, 5.666, 19.349], [9.35, 7.122, 17.909], [9.353, 9.768, 23.014], [9.354, 8.297, 21.63], [2.471, 4.379, 17.495], [2.408, 1.687, 17.858], [7.641, 9.641, 19.356], [0.605, 8.612, 23.451], [4.096, 6.867, 19.87], [4.122, 2.973, 18.062], [9.217, 0.859, 16.109], [7.596, 1.932, 21.912], [5.853, 9.765, 23.014], [4.137, 2.237, 15.991], [4.089, 9.651, 19.073], [5.848, 0.523, 21.431], [7.591, 5.808, 23.391], [7.6, 7.182, 21.918], [4.097, 0.556, 23.387], [2.341, 3.044, 21.633], [9.349, 0.522, 21.427], [2.337, 5.771, 21.435], [3.042, 4.577, 14.284], [5.824, 1.694, 17.964], [4.049, 4.379, 19.527], [6.033, 9.664, 17.366], [0.594, 5.804, 23.396], [2.352, 9.765, 23.019], [7.583, 1.67, 19.8], [9.342, 3.05, 21.625], [3.949, 7.333, 15.464], [2.438, 0.855, 15.84], [9.912, 9.804, 14.364], [9.327, 7.607, 14.741], [5.885, 0.963, 15.888], [6.032, 7.65, 12.418], [0.632, 4.57, 19.503], [9.58, 5.208, 9.545], [2.362, 5.909, 15.911], [0.578, 3.045, 18.019], [0.417, 1.75, 15.788], [7.698, 2.267, 16.197], [5.68, 7.12, 17.779], [0.624, 7.196, 15.827], [6.187, 5.332, 15.352], [2.511, 7.106, 17.799], [4.169, 8.719, 13.825], [4.207, 9.937, 15.529]]}, "run_times": ["melt and quench of 2 cells with the learned potential PET-MAD, 64 runs (162 atoms): 2,376 to 4,956 s each on 4 vCPUs (AMD EPYC, Intel Xeon).", "r²SCAN relaxation, 126 runs (162 atoms): 130 to 880 s each on 16 vCPUs (AMD EPYC, Intel Xeon).", "HSE06 single point, 4 runs (162 atoms): 788 to 1,684 s each on 16 vCPUs (Intel Xeon)."]}